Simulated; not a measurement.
{"formula": "La4CoSn2", "space_group": "P2_1/m", "property": "relaxed structure and formation energy", "method": {"name": "r²SCAN", "program": "dft", "known_error": "On alloys and other crystals with few anions or none in our tests, it missed measured formation enthalpies by 0.05 eV per atom and volumes by 1.5% on average. Its competing phases and elements may have used any of our builds. Put on one zero, their energies agreed within 0.13 meV per atom in nine of ten, but about one magnetic run in fifty ended in another state."}, "notes": ["A learned potential took the relaxation's first steps, and DFT finished it. No distortion of lower symmetry was looked for, except any that an order of spins or orbitals brings, so the crystal may be unstable against one.", "The values with spin–orbit coupling rest on a further run, with no atom moved. All the others leave it out.", "The hull is built from a list of measured and predicted phases of these elements, in the same method. Most of those were relaxed by a learned potential and then loosely by DFT, which in a few left the potential's cell as it was.", "In our tests the cohesive energies of 22 transition metals missed by 0.4 eV per atom on average, and a compound carries its elements' errors in proportion.", "The states at the Fermi level are averaged over about 0.1 eV.", "A label such as La1 counts that element's sites, in the structure's order.", "The formation energy is relative to double hcp La, ferromagnetic fcc Co (lower in r²SCAN than its usual form) and grey Sn.", "Our list of phases has no other structure of this formula, so none was compared.", "r²SCAN puts the magnetic metals Cr, Fe and Co too low in energy beside many of their compounds, so one that has been made can seem unstable, most of all where that element is among its competing phases. In our tests, the formation energies of CoSb, Co₂P, Zr₂Co, HfCo₂, FeGe, FeSi and Cr₃Si lay about 0.1 to 0.2 eV per atom above measured ones, but those of Pt's alloys with Cr or Fe (CrPt₃, FePt, FePt₃ and Fe₃Pt) lay about as far below. r²SCAN puts grey tin, the reference for Sn, about 0.1 eV per atom too far below white tin, the metal (against the real difference in Mehl et al., arXiv:2010.07168). So a metal's formation energy can be about 0.1 eV too high for each Sn atom, as our fit to measured intermetallics also finds, with a wide scatter. That changes its energy above the hull only where elemental Sn is a competing phase."], "structure": {"cell": {"a": 6.505, "b": 7.158, "c": 9.674, "beta": 104.04}, "sites": [["La", "2e", 0.2017, 0.25, 0.0848], ["La", "2e", 0.715, 0.25, 0.6079], ["La", "4f", 0.2256, 0.0013, 0.7449], ["Co", "2e", 0.9742, 0.25, 0.8402], ["Sn", "2e", 0.1956, 0.25, 0.4384], ["Sn", "2e", 0.6491, 0.25, 0.9462]], "relaxed_in": "r²SCAN", "before_relaxation": {"source": "a calculated one from the Alexandria database", "space_group": "P2_1/m", "cell": {"a": 6.469, "b": 7.094, "c": 9.708, "beta": 103.13}, "sites": [["La", "2e", 0.2027, 0.25, 0.0874], ["La", "2e", 0.7126, 0.25, 0.6059], ["La", "4f", 0.2291, 0.0004, 0.743], ["Co", "2e", 0.976, 0.25, 0.8392], ["Sn", "2e", 0.1956, 0.25, 0.4373], ["Sn", "2e", 0.6472, 0.25, 0.9475]]}}, "values": {"formation_energy_eV_per_atom": -0.592, "energy_above_hull_meV_per_atom": 62, "cohesive_energy_eV_per_atom": 4.44, "band_gap_eV": 0.0, "states_at_fermi_level_per_eV_per_atom": 0.51, "unenhanced_sommerfeld_coefficient_mJ_per_K2_per_mol_of_atoms": 1.19, "density_g_per_cm3": 6.47, "volume_Å3_per_atom": 31.22, "magnetic_order": "none", "formation_energy_with_spin_orbit_eV_per_atom": -0.593, "band_gap_with_spin_orbit_eV": 0.0, "states_at_fermi_level_with_spin_orbit_per_eV_per_atom": 0.51, "dimensions_of_bonding": 3, "is_polar": false, "nearest_neighbours_Å": {"La–Co": 2.46, "Co–Sn": 2.56, "La–Sn": 3.38}, "neighbours": {"La1": "1 Co at 2.47 Å, 5 Sn at 3.43 to 3.74 Å and 6 La (2 at 3.78, 2 at 3.99 and 2 at 4.11 Å) [2 more Co at 3.88 Å]", "La2": "1 Co at 2.46 Å, 5 Sn at 3.38 to 3.87 Å and 4 La (2 at 3.72 and 2 at 3.96 Å)", "La3": "1 Co at 2.72 Å, 4 Sn at 3.40 to 3.46 Å and 8 La at 3.56 to 4.14 Å", "Co": "4 La (1 at 2.46, 1 at 2.47 and 2 at 2.72 Å) and 1 Sn at 2.56 Å", "Sn1": "9 La at 3.38 to 3.87 Å", "Sn2": "1 Co at 2.56 Å and 7 La at 3.40 to 3.52 Å [2 more La at 3.74 Å]"}, "lowest_mixture_of_other_formulas": [{"formula": "La5CoSn2", "space_group": "Pbam", "share_of_atoms": 0.653, "formation_energy_eV_per_atom": -0.593, "structure_is_by_analogy": true}, {"formula": "La4Sn3", "space_group": "I-43d", "share_of_atoms": 0.286, "formation_energy_eV_per_atom": -0.931, "structure_is_by_analogy": true}, {"formula": "Co", "share_of_atoms": 0.061}], "energy_above_that_mixture_meV_per_atom": 62}, "notes_on_the_results": {"notes": ["The relaxed crystal is itself among the listed phases, one from Alexandria.", "No lower state came from starting with parallel or opposed spins."]}, "run_times": {"relaxation_and_ground_state": ["The learned potential PET-OMat, first guess at the structure, which DFT may not use (14 atoms): 13 s on 4 vCPUs (AMD EPYC).", "r²SCAN single point, 2 runs (14 atoms): 29 s (80 k-points, light settings) and 61 s (24 k-points, spin-polarised) on 4 vCPUs (AMD EPYC).", "r²SCAN single point, 9 runs (14 atoms): from 15 s to 38 s (both of those: 80 k-points, spin-polarised, light settings) on 16 vCPUs (AMD EPYC), summing to 3.7 min.", "r²SCAN relaxation (14 atoms, 90 k-points, 6 steps): 27 s on 16 vCPUs (AMD EPYC).", "r²SCAN single point with band energies (14 atoms, 112 k-points, bands at 180 k-points): 33 s on 16 vCPUs (AMD EPYC).", "r²SCAN single point with density of states (14 atoms, 54 k-points, 432-point k-mesh for the density of states): 20 s on 16 vCPUs (AMD EPYC).", "r²SCAN+SOC single point with density of states (14 atoms, 54 k-points, 432-point k-mesh for the density of states): 1.8 min on 16 vCPUs (AMD EPYC).", "Together these used 1.9 vCPU-hours."]}}